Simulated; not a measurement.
{"formula": "SrPt4In", "space_group": "F-43m", "property": "relaxed structure and formation energy", "method": {"name": "r²SCAN", "program": "our DFT code", "known_error": "On alloys and other crystals with few anions or none in our tests, it missed measured formation enthalpies by 0.05 eV per atom and volumes by 1.5% on average. Its competing phases and elements may have used any of our builds. Put on one zero, their energies agreed within 0.13 meV per atom in nine of ten, but about one magnetic run in fifty ended in another state."}, "notes": ["A learned potential took the relaxation's first steps, and DFT finished it. No distortion of lower symmetry was looked for, except any that an order of spins or orbitals brings, so the crystal may be unstable against one.", "The values with spin–orbit coupling rest on a further run, with no atom moved. All the others leave it out. In our tests on six compounds, our DFT code and VASP differed by 0.01 eV per atom on average in the coupling's effect on the formation energy.", "The hull is built from a list of measured and predicted phases of these elements, in the same method. Most of those were relaxed by a learned potential and then loosely by DFT, which in a few left the potential's cell as it was.", "In our tests the cohesive energies of 22 transition metals missed by 0.4 eV per atom on average, and a compound carries its elements' errors in proportion.", "The states at the Fermi level are averaged over about 0.1 eV.", "The formation energy is relative to fcc Sr (ferromagnetic in r²SCAN, unlike the real metal; the moments lower that metal by about 8 meV per Sr atom), fcc Pt and tetragonal In.", "Our list of phases has no other structure of this formula, so none was compared."], "values": {"formation_energy_eV_per_atom": -0.691, "energy_above_hull_meV_per_atom": 49, "cohesive_energy_eV_per_atom": 5.18, "band_gap_eV": 0.0, "states_at_fermi_level_per_eV_per_atom": 0.32, "unenhanced_sommerfeld_coefficient_mJ_per_K2_per_mol_of_atoms": 0.75, "density_g_per_cm3": 14.39, "volume_Å3_per_atom": 18.91, "magnetic_order": "none", "formation_energy_with_spin_orbit_eV_per_atom": -0.656, "band_gap_with_spin_orbit_eV": 0.0, "states_at_fermi_level_with_spin_orbit_per_eV_per_atom": 0.35, "dimensions_of_bonding": 3, "is_polar": false, "nearest_neighbours_Å": {"Pt–Pt": 2.7, "Pt–In": 3.18, "Sr–Pt": 3.19}, "neighbours": {"Sr": "12 Pt at 3.19 Å and 4 In at 3.33 Å", "Pt": "6 Pt (3 at 2.70 and 3 at 2.73 Å), 3 In at 3.18 Å and 3 Sr at 3.19 Å [icosahedron]", "In": "12 Pt at 3.18 Å and 4 Sr at 3.33 Å"}, "lowest_mixture_of_other_formulas": [{"formula": "Pt3In2", "space_group": "P6_3/mmc", "share_of_atoms": 0.417, "formation_energy_eV_per_atom": -0.583, "structure_is_from": "the Materials Project"}, {"formula": "SrPt3", "space_group": "R-3m", "share_of_atoms": 0.333, "formation_energy_eV_per_atom": -0.782, "structure_is_from": "OQMD"}, {"formula": "SrPt2", "space_group": "Fd-3m", "share_of_atoms": 0.25, "formation_energy_eV_per_atom": -0.946, "structure_is_from": "the Materials Project"}], "energy_above_that_mixture_meV_per_atom": 49}, "structure": {"cell": {"a": 7.684}, "sites": [["Sr", "4a", 0, 0, 0], ["Pt", "16e", 0.6244, 0.6244, 0.6244], ["In", "4c", 0.25, 0.25, 0.25]], "relaxed_in": "r²SCAN", "before_relaxation": {"source": "a calculated one from the Alexandria database", "space_group": "F-43m", "cell": {"a": 7.746}, "sites": [["Sr", "4a", 0, 0, 0], ["Pt", "16e", 0.6244, 0.6244, 0.6244], ["In", "4c", 0.25, 0.25, 0.25]]}}, "notes_on_the_results": {"notes": ["No lower state came from starting with parallel spins."]}, "run_times": {"relaxation_and_ground_state": ["The learned potential PET-MAD, first guess at the structure, which DFT may not use (6 atoms): 14 s on 4 vCPUs (AMD EPYC).", "Our DFT code, r²SCAN single point, 5 runs (6 atoms): from 6 s (7×7×7 k-mesh, light settings) to 9 s (5×5×5 k-mesh, spin-polarised) on 4 vCPUs (AMD EPYC), summing to 37 s.", "Our DFT code, r²SCAN relaxation (6 atoms, 7×7×7 k-mesh, 4 steps): 9 s on 4 vCPUs (AMD EPYC).", "Our DFT code, r²SCAN single point with band energies (6 atoms, 7×7×7 k-mesh, bands at 72 k-points): 12 s on 4 vCPUs (AMD EPYC).", "Our DFT code, r²SCAN single point with density of states (6 atoms, 6×6×6 k-mesh, 12×12×12 k-mesh for the density of states): 9 s on 4 vCPUs (AMD EPYC).", "Our DFT code, r²SCAN+SOC single point with density of states (6 atoms, 6×6×6 k-mesh, 12×12×12 k-mesh for the density of states): 12 s on 16 vCPUs (AMD EPYC).", "Together these used 8.6 vCPU-minutes."]}}